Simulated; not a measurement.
{"formula": "Ta5FeRu4", "space_group": "P4/mmm", "property": "optical response and colour of a metal", "method": {"name": "r²SCAN", "program": "dft", "known_error": "In our tests on 21 metals, its reflectance near 633 nm missed the measured one by 4 percentage points in the median, but by 19 to 28 in copper, TiN and AuAl₂, and in an earlier test by 38 in VN."}, "notes": ["The spectrum is that of independent particles, without local fields or spin–orbit coupling. The free electrons' damping isn't calculated, but taken as 0.1 eV. The transitions between bands are smeared by 0.1 eV, and their lifetimes, which would smooth peaks and dips, are left out.", "A reflectance is a flat surface's at normal incidence, and the colour is that of its mirror reflection in daylight. They and ε are means over polarisations. The film is free-standing and has that mean ε, and the sunlight is AM1.5G. The sphere is far smaller than the wavelength, and a value for a range is a mean over photon energy. The dip is the lowest clear local minimum from 390 to 750 nm, and its place is only rough.", "These are the figures of the magnetic order that is given, and can change much with that order. The plasma energy and colour can be far off if the moments are false.", "The lowest plasmon is taken as the first energy at which ε₁ rises through zero with an ε₂ under 2, or under 5 if that zero is sharp. The strongest peak of energy loss can lie far higher. Over 8 eV ε₁ often grazes zero, so the plasmon can be many eV wide, and another zero could have counted. Its energy hasn't been tested against measurement.", "The remaining notes are on the crystal's structure and ground state.", "r²SCAN puts the magnetic metals Cr, Fe and Co too low in energy beside many of their compounds, so one that has been made can seem unstable, most of all where that element is among its competing phases.", "r²SCAN can give a metal moments that are too large, or that the real one lacks, and can choose the wrong order."], "values": {"unscreened_plasma_energy_of_free_electrons_eV": 4.05, "least_unscreened_plasma_energy_over_polarisations_eV": 2.77, "polarisation_of_plasmon_and_onset": "across c", "lowest_plasmon_eV": 16.13, "interband_onset_eV": null, "reflectance_percent": {"450 nm": 54, "550 nm": 52, "633 nm": 51, "650 nm": 51}, "permittivity_at_633_nm": {"ε1": 8.3, "ε2": 22}, "dip_in_reflectance": {"wavelength_nm": 630, "reflectance_percent": 51}, "interband_ε2": {"0.5 eV": 73, "0.75 eV": 60, "1 eV": 38, "1.25 eV": 31, "1.5 eV": 26, "2 eV": 22, "3 eV": 25, "5 eV": 15}, "colour_CIELAB": {"L*": 77, "a*": 0, "b*": -2, "C*": 2}, "sunlight_absorbed_by_an_opaque_piece_percent": 42, "daylight_through_a_10_nm_film_percent": 18, "width_of_hyperbolic_range_eV": 0.0, "absorption_of_a_small_sphere_in_water_um2_per_um3": {"400 to 700 nm": 8.9, "700 to 1350 nm": 4.7}, "mean_interband_ε2_from_800_to_2500_nm": 44}, "structure": {"cell": {"a": 3.074, "c": 16.428}, "sites": [["Ta", "1a", 0, 0, 0], ["Ta", "2g", 0, 0, 0.2052], ["Ta", "2g", 0, 0, 0.4075], ["Fe", "1d", 0.5, 0.5, 0.5], ["Ru", "2h", 0.5, 0.5, 0.1119], ["Ru", "2h", 0.5, 0.5, 0.3044]], "relaxed_in": "r²SCAN", "starting_structure": "a calculated one from the Alexandria database"}, "ground_state": {"method": "r²SCAN", "program": "dft", "energy_above_hull_meV_per_atom": 49, "magnetic_order": "ferromagnetic"}, "notes_on_the_results": {"notes": ["The free electrons' plasma energy is 4.05 eV (4.6 across c and 2.8 along c). The plasmon is given for light polarised across c, where the crystal conducts best. That polarisation's ε₁ first rises through zero at 1.31 eV, but with an ε₂ of 30 that is too damped to count as a plasmon. The lowest zero that is sharp, or has little loss, is the plasmon at 16.13 eV.", "For light polarised across c, the ε₂ of the transitions between bands is already over 1 at 0.3 eV, the lowest energy that is looked at, so no onset is given. A clear window, in which it stays under 1 just above the plasmon, is looked for only where the plasmon lies under 5 eV.", "The absorption of a small sphere of it in water has no strong, clear peak between 0.5 and 5 eV, but rises to 36 μm² per μm³ by 5 eV. The sphere's plasmon needs ε₁ near −3.5 and a small ε₂.", "From 3.65 eV to 4.21 eV, ε₁ is negative for one polarisation and positive for another, and that is the widest of several such stretches. But to count as hyperbolic it has to be larger in size than ε₂ in both, and no such range is 0.05 eV wide. Within that stretch it comes nearest at 3.76 eV, where ε is −1.4 + 21i across c and 1.5 + 22i along c."]}, "run_times": {"this_property": ["r²SCAN single point with independent-particle optics (10 atoms, 1,024 k-points, 173 bands, k·p interpolation between the k-points, spin-polarised): 2.1 min on 16 vCPUs (AMD EPYC)."]}}